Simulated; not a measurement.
{"formula": "Rb2ZnSiTe4", "space_group": "I-42m", "property": "refractive index and optical absorption", "method": {"name": "r²SCAN+rVV10 by independent particles, moved to HSE06's gap, without excitons, local fields, phonons or spin–orbit coupling", "program": "dft", "known_error": "In our tests on 54 crystals with direct gaps over 1.2 eV, it missed the refractive index measured below the gap by 3% on average, while Abbe numbers were about a quarter too high, and absorption near the edge was often only half the measured."}, "notes": ["If p, d or f levels of Te form a band edge, spin–orbit coupling mixes them, which can brighten a weak or forbidden transition, though not one that parity forbids, and can shrink the spread between polarisations.", "The onsets share the error of HSE06's gap. In our tests on 150 semiconductors to which it gave 1 to 4 eV, HSE06 missed the measured gap by 0.3 eV on average, and was up to about 1 eV too narrow in ionic ones.", "Coordinates of k are in the reciprocal axes of the conventional cell.", "The remaining notes are on the crystal's structure and ground state.", "The gap in r²SCAN+rVV10 is typically 20 to 30% too narrow, by our tests.", "With spin–orbit coupling a gap in r²SCAN+rVV10 is usually too narrow, so it needn't be nearer the real one than the gap without."], "values": {"refractive_index_at_long_wavelengths": 2.49, "electronic_permittivity": 6.2, "refractive_index_at_589_nm": 2.74, "refractive_index_at_589_nm_by_polarisation": {"across c": 2.62, "along c": 2.95}, "birefringence_at_long_wavelengths": 0.26, "birefringence_at_589_nm": 0.326, "abbe_number": null, "onset_of_direct_absorption_at_1_per_μm_eV": 2.51, "onset_above_band_gap_eV": 0.74, "onset_of_direct_absorption_at_10_per_μm_eV": 2.86, "direct_absorption_at_589_nm_per_μm": 0, "efficiency_of_an_ideal_solar_cell_0.5_μm_thick_by_direct_absorption_percent": 8.9}, "structure": {"cell": {"a": 8.723, "c": 6.962}, "sites": [["Rb", "4c", 0, 0.5, 0], ["Zn", "2a", 0, 0, 0], ["Si", "2b", 0, 0, 0.5], ["Te", "8i", 0.1582, 0.1582, 0.266]], "relaxed_in": "r²SCAN+rVV10", "starting_structure": "a guess, made by putting other elements into a structure that a learned potential had relaxed, and scaling its cell"}, "ground_state": {"method": "r²SCAN+rVV10", "program": "dft", "energy_above_hull_meV_per_atom": 0, "magnetic_order": "none"}, "notes_on_the_results": {"notes": ["Every transition is moved up by 0.47 eV, which makes the least direct gap 2.01 eV, as in HSE06. The band gap in HSE06 is 1.77 eV, and without phonons nothing is absorbed between the two.", "The transition across r²SCAN+rVV10's least direct gap, at the zone-boundary point k = (1, 0, 0), is forbidden or nearly so: its Kane energy 2|p|²/m is under 0.01 eV. The first transition at that point whose mean Kane energy is 1 eV or more lies 2.26 eV higher.", "Direct absorption that is under 1 per μm, but can still matter in a thick piece, begins at the least direct gap of 2.01 eV.", "Some polarisation reaches 1 per μm at 2.46 eV, and at 2.64 eV all of them do, a spread of 0.19 eV. By axis, it is first reached at 2.46 eV across c and 2.64 eV along c.", "Up to 9 eV, the mean ε₂, smoothed by 0.1 eV, has peaks of 5.1 at 3.7 eV, 8.5 at 4.4 eV and 11 at 5.4 eV.", "The mean index rises by 0.3129 from 656 to 486 nm, for an Abbe number of 5.6, which doesn't count, since the crystal absorbs at or near those wavelengths.", "Sunlight (AM1.5G) offers 20.4 mA/cm² above the band gap of 1.77 eV, of which a film 500 nm thick on a mirror, with no reflection at its front, absorbs 6.7 by direct transitions. With only the radiative loss of a perfect absorber with that gap, a film's efficiency would be 8.9%.", "Spin–orbit coupling, which is left out, narrows the band gap by 0.27 eV, but hardly changes the least direct one."]}, "run_times": {"this_property": ["HSE06 single point with band energies (8 atoms, 4×4×4 k-mesh, bands at 1 k-point): 25 s on 16 vCPUs (Intel Xeon).", "r²SCAN+rVV10 single point with independent-particle optics (8 atoms, 4×4×4 k-mesh, 95 bands, k·p interpolation between the k-points): 86 s on 4 vCPUs (Intel Xeon).", "r²SCAN+rVV10 single point with independent-particle optics (8 atoms, 4×4×4 k-mesh, 1 k-point for the optics, 17 empty bands): 29 s on 4 vCPUs (Intel Xeon).", "Together these used 14 vCPU-minutes."]}}